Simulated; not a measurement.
{"material": "amorphous SiO₂/largely crystalline HfO₂ with an oxide layer of 50% La and 50% Lu", "family": "dipole layers between amorphous silica and largely crystalline hafnia", "design": {"dopant": "La", "codopant": "Lu", "share": 50}, "added_cations_1e14_per_cm2": {"La": 3.63, "Lu": 3.63}, "method": "Learned potentials made this structure. NEP89 quenched the two films, and PET-MAD relaxed them, and then, with every mass set to 25 u, melted the middle of the stack at 5000 K, held it at 3200 K for 4.5 ps, cooled it to 1400 K in 9 ps and then to 100 K, and relaxed it. r²SCAN at 500 eV (PAW, Γ point, dipole correction) then relaxed it for up to 12 steps, towards 0.12 eV/Å. Atoms tagged 0 stayed where the potentials put them, and those tagged 2 moved as one body. The undoped stacks' and crystalline oxides' values were calculated beforehand in the DFT code, with the same PAW files. A threshold shift is the vacuum step of a blank, which is the same stack with a layer of HfO₂, less this stack's.", "check_against_measurements": "This method missed its check: for six elements, differences between mean shifts were 0.32 V off, where 0.25 was allowed and predicting no change gives 0.44. That supports a large change's direction, and not its size. The other quantities are unchecked. No measured shift was compared for Lu.", "limits": "There is no silicon channel, gate metal or fixed charge, and the layer was put at the interface by hand. The potentials have no explicit long-range electrostatics. PET-MAD's energies favour large dipoles more than r²SCAN's do, so it probably exaggerates differences between layers. The slab's free faces can set its gap. The melt's height is fixed by an assumed volume for each oxide, which the added thickness mostly repeats.", "note": "This is one small glass. Its step scatters from glass to glass by 0.6 to 1.2 V, depending on the layer, so only the mean of many is a prediction. A state's shares are as the DFT code divides it among the atoms, and another division would give other shares.", "zero_of_the_shifts": "The blank only adds HfO₂ to HfO₂, which should shift nothing, yet its vacuum step lies 0.26 ± 0.05 V from that of the stack with no layer, for an unknown cause. So the zero of these shifts is unsure by about that much, and those from the blank were mostly more negative than the measured ones.", "threshold_shift_of_all_cells_V": {"mean": -0.413, "standard_error": 0.068, "cells": 128, "mean_from_the_stack_with_no_layer": -0.148}, "r2SCAN": {"vacuum_step_hafnia_less_silica_eV": -1.493, "slab_gap_eV": 3.885, "highest_filled_state_shares": {"Si": 0.0, "O": 0.85, "Hf": 0.01, "La": 0.04, "Lu": 0.09}, "lowest_empty_state_shares": {"Si": 0.0, "O": 0.39, "Hf": 0.61, "La": 0.0, "Lu": 0.0}, "threshold_shift_V": 0.097, "largest_force_left_eV_per_angstrom": 0.105, "dopants": {"La": {"effective_coordination_number": 4.79, "oxygen_bond_angstrom": 2.384, "share_of_its_oxygens_on_Si": 0.29, "share_of_its_oxygens_on_Hf": 0.53}, "Lu": {"effective_coordination_number": 5.66, "oxygen_bond_angstrom": 2.222, "share_of_its_oxygens_on_Si": 0.15, "share_of_its_oxygens_on_Hf": 0.65}}, "Si_O_Si_bridges": 44, "oxygens_on_one_Si": 8, "O_O_bonds": 0}, "structure_from_the_learned_potentials": {"cell_angstrom": [10.5, 10.5, 29.0], "elements": "Si O O Si O O O O O O O O O O Si O O O O Si O Si O Si O O O Si O O Si O Si Si O O O O O Si O O Si Si Si Si Si O O O O O O Si Si O O O Si Si Si Si O O O O O O Si Si O O O O Hf O O Hf Hf O O Hf O O O O O Hf Hf O O Hf Hf O O Hf O O O O O Hf O O O Hf Hf Hf O O Hf O O O Hf O O O O O O O O Hf O Hf Hf Hf Hf O O O O O O O O Hf Hf Hf Hf O O O La O La O O O O Lu O Lu O O O La Lu O O La Lu O", "tags": "10011111001101001000000010101101100110010001010000011001001111001111100122122122222111111222112121112121222112121222112211221121211122121222111111111111111111111111", "positions_angstrom": [[5.868, 4.868, 9.744], [6.033, 1.217, 6.285], [3.886, 8.082, 8.601], [4.562, 6.283, 12.188], [9.11, 0.386, 12.247], [0.712, 6.577, 11.793], [9.91, 0.726, 9.741], [6.154, 3.22, 9.79], [4.447, 2.524, 8.011], [1.002, 2.716, 5.248], [0.498, 2.133, 11.531], [6.631, 9.965, 12.416], [8.086, 0.843, 7.97], [1.584, 7.741, 9.758], [3.244, 1.565, 8.541], [6.092, 9.52, 7.817], [2.746, 2.035, 10.002], [9.304, 9.105, 8.02], [6.905, 5.936, 6.013], [1.547, 9.244, 5.852], [5.449, 5.414, 8.264], [9.769, 4.477, 8.48], [0.288, 3.91, 7.38], [2.596, 6.413, 5.975], [2.786, 1.697, 12.611], [10.462, 9.365, 5.572], [8.02, 9.582, 10.213], [6.982, 0.121, 6.987], [7.434, 5.11, 10.304], [4.84, 5.403, 10.848], [2.14, 1.703, 5.863], [9.976, 4.592, 12.56], [5.513, 4.581, 14.768], [4.805, 9.402, 8.788], [7.857, 9.764, 5.919], [8.78, 3.265, 8.909], [4.534, 3.636, 15.75], [8.753, 5.523, 7.79], [1.642, 5.239, 5.377], [2.089, 2.505, 11.424], [5.622, 3.816, 6.112], [9.032, 7.354, 5.956], [8.516, 5.862, 6.226], [8.114, 9.624, 11.841], [4.952, 2.414, 6.461], [9.624, 1.47, 11.148], [9.152, 8.893, 6.384], [4.192, 6.049, 5.955], [2.104, 0.169, 5.311], [2.278, 7.878, 5.27], [9.487, 4.816, 5.365], [8.371, 2.536, 11.267], [1.611, 9.224, 11.834], [5.515, 5.344, 6.628], [2.284, 7.912, 8.352], [5.093, 9.437, 10.394], [2.138, 6.531, 7.53], [2.01, 1.713, 7.499], [8.834, 10.295, 8.99], [1.803, 7.721, 11.357], [0.516, 4.974, 11.402], [7.74, 3.483, 10.116], [3.814, 0.082, 8.379], [1.738, 9.137, 7.455], [0.015, 4.95, 9.842], [3.488, 4.938, 17.843], [1.229, 3.447, 15.093], [3.133, 7.005, 11.964], [5.249, 9.172, 12.013], [0.465, 4.179, 5.79], [3.65, 2.209, 5.513], [5.572, 7.561, 12.27], [7.313, 10.182, 23.686], [2.066, 3.171, 23.703], [7.276, 8.549, 19.462], [2.066, 10.175, 23.691], [4.509, 6.668, 23.752], [2.525, 8.588, 19.771], [5.938, 3.171, 22.212], [9.753, 3.175, 23.749], [7.313, 3.178, 23.679], [0.693, 10.176, 22.219], [9.755, 6.678, 23.743], [8.59, 8.07, 15.429], [6.057, 1.755, 17.69], [7.899, 0.935, 14.95], [3.334, 7.438, 16.337], [10.104, 3.311, 18.391], [7.304, 4.805, 19.582], [2.065, 6.678, 23.702], [4.509, 3.166, 23.747], [0.695, 3.177, 22.228], [2.379, 4.96, 19.618], [8.9, 5.396, 18.348], [10.078, 4.926, 21.934], [10.225, 10.0, 18.472], [2.102, 8.423, 21.739], [1.297, 8.478, 18.163], [6.151, 10.151, 20.089], [3.549, 6.882, 19.511], [7.35, 8.425, 21.734], [0.043, 6.679, 18.215], [10.076, 8.427, 21.928], [0.968, 6.594, 20.049], [2.105, 4.928, 21.746], [8.608, 8.426, 23.316], [3.357, 1.418, 23.324], [7.012, 1.416, 19.46], [5.884, 5.918, 15.613], [7.351, 4.933, 21.73], [2.329, 1.51, 19.526], [4.508, 10.168, 23.75], [9.758, 2.62, 16.631], [9.754, 10.176, 23.742], [8.604, 1.426, 23.313], [7.348, 1.426, 21.728], [2.715, 10.382, 15.415], [9.193, 8.127, 18.787], [10.077, 1.429, 21.929], [4.822, 1.419, 21.928], [0.889, 10.089, 20.143], [6.111, 4.871, 18.023], [4.827, 4.922, 21.937], [3.357, 8.418, 23.325], [6.022, 3.187, 20.037], [4.648, 3.249, 18.022], [8.605, 4.926, 23.316], [2.159, 10.389, 13.392], [5.939, 10.172, 22.217], [3.495, 3.216, 19.778], [4.592, 5.273, 13.5], [6.55, 6.688, 20.072], [2.101, 1.431, 21.74], [4.825, 8.42, 21.934], [0.102, 10.048, 16.517], [7.315, 6.677, 23.696], [8.375, 0.042, 18.898], [0.696, 6.676, 22.225], [5.944, 6.672, 22.222], [3.36, 4.919, 23.33], [1.788, 8.65, 16.069], [6.48, 8.03, 17.749], [3.041, 2.026, 17.591], [0.993, 4.83, 18.055], [9.226, 3.119, 14.384], [0.965, 8.633, 14.276], [5.864, 1.309, 15.182], [8.453, 2.976, 19.437], [0.612, 1.411, 18.379], [4.132, 9.751, 12.998], [8.787, 8.483, 12.703], [9.391, 9.918, 14.615], [3.395, 10.288, 19.441], [4.788, 6.702, 17.691], [8.783, 5.196, 15.206], [6.586, 3.45, 14.31], [0.61, 6.814, 16.285], [9.8, 6.751, 13.88], [7.722, 6.507, 16.452], [0.949, 3.279, 20.087], [1.948, 4.149, 11.497], [2.384, 5.093, 15.724], [1.291, 1.563, 16.108], [0.497, 0.869, 14.181]]}, "structure_after_r2SCAN": {"cell_angstrom": [10.5, 10.5, 29.0], "elements": "Si O O Si O O O O O O O O O O Si O O O O Si O Si O Si O O O Si O O Si O Si Si O O O O O Si O O Si Si Si Si Si O O O O O O Si Si O O O Si Si Si Si O O O O O O Si Si O O O O Hf O O Hf Hf O O Hf O O O O O Hf Hf O O Hf Hf O O Hf O O O O O Hf O O O Hf Hf Hf O O Hf O O O Hf O O O O O O O O Hf O Hf Hf Hf Hf O O O O O O O O Hf Hf Hf Hf O O O La O La O O O O Lu O Lu O O O La Lu O O La Lu O", "tags": "10011111001101001000000010101101100110010001010000011001001111001111100122122122222111111222112121112121222112121222112211221121211122121222111111111111111111111111", "positions_angstrom": [[5.882, 4.903, 9.746], [6.033, 1.217, 6.285], [3.886, 8.082, 8.601], [4.565, 6.394, 12.137], [9.159, 0.419, 12.198], [0.755, 6.656, 11.777], [9.934, 0.752, 9.707], [6.148, 3.254, 9.831], [4.447, 2.524, 8.011], [1.002, 2.716, 5.248], [0.516, 2.216, 11.466], [6.666, 10.044, 12.384], [8.086, 0.843, 7.97], [1.541, 7.768, 9.73], [3.244, 1.565, 8.541], [6.092, 9.52, 7.817], [2.753, 2.075, 9.985], [9.304, 9.105, 8.02], [6.905, 5.936, 6.013], [1.547, 9.244, 5.852], [5.449, 5.414, 8.264], [9.769, 4.477, 8.48], [0.288, 3.91, 7.38], [2.596, 6.413, 5.975], [2.814, 1.835, 12.584], [10.462, 9.365, 5.572], [8.046, 9.594, 10.201], [6.982, 0.121, 6.987], [7.45, 5.145, 10.289], [4.862, 5.505, 10.817], [2.14, 1.703, 5.863], [9.995, 4.673, 12.494], [5.555, 4.698, 14.625], [4.805, 9.402, 8.788], [7.857, 9.764, 5.919], [8.785, 3.272, 8.928], [4.636, 3.726, 15.627], [8.753, 5.523, 7.79], [1.642, 5.239, 5.377], [2.106, 2.605, 11.381], [5.622, 3.816, 6.112], [9.032, 7.354, 5.956], [8.516, 5.862, 6.226], [8.145, 9.667, 11.821], [4.952, 2.414, 6.461], [9.655, 1.512, 11.105], [9.152, 8.893, 6.384], [4.192, 6.049, 5.955], [2.104, 0.169, 5.311], [2.278, 7.878, 5.27], [9.487, 4.816, 5.365], [8.392, 2.568, 11.277], [1.64, 9.356, 11.715], [5.515, 5.344, 6.628], [2.284, 7.912, 8.352], [5.12, 9.464, 10.379], [2.138, 6.531, 7.53], [2.01, 1.713, 7.499], [8.853, 10.307, 8.979], [1.807, 7.828, 11.313], [0.539, 5.064, 11.35], [7.741, 3.514, 10.133], [3.814, 0.082, 8.379], [1.738, 9.137, 7.455], [0.02, 5.016, 9.807], [3.582, 5.074, 17.702], [1.3, 3.579, 14.976], [3.162, 7.151, 11.895], [5.283, 9.25, 11.994], [0.465, 4.179, 5.79], [3.65, 2.209, 5.513], [5.594, 7.646, 12.282], [7.411, 10.332, 23.523], [2.163, 3.32, 23.54], [7.374, 8.695, 19.313], [2.163, 10.325, 23.528], [4.606, 6.817, 23.59], [2.593, 8.735, 19.61], [6.035, 3.321, 22.049], [9.85, 3.324, 23.586], [7.41, 3.328, 23.517], [0.79, 10.326, 22.057], [9.852, 6.828, 23.58], [8.728, 8.141, 15.44], [6.11, 1.876, 17.552], [7.906, 1.033, 14.811], [3.445, 7.602, 16.199], [10.179, 3.454, 18.24], [7.386, 4.942, 19.425], [2.162, 6.828, 23.539], [4.606, 3.315, 23.584], [0.792, 3.327, 22.066], [2.46, 5.099, 19.458], [8.985, 5.536, 18.212], [10.175, 5.075, 21.771], [10.294, 10.136, 18.33], [2.199, 8.573, 21.577], [1.369, 8.613, 18.008], [6.239, 10.296, 19.937], [3.618, 7.031, 19.36], [7.447, 8.575, 21.572], [0.123, 6.819, 18.048], [10.174, 8.577, 21.765], [1.045, 6.739, 19.885], [2.202, 5.078, 21.584], [8.705, 8.576, 23.154], [3.455, 1.568, 23.162], [7.094, 1.552, 19.287], [5.93, 6.034, 15.457], [7.449, 5.083, 21.568], [2.408, 1.655, 19.368], [4.606, 10.318, 23.587], [9.826, 2.717, 16.507], [9.852, 10.326, 23.58], [8.702, 1.576, 23.151], [7.446, 1.576, 21.565], [2.779, 10.53, 15.299], [9.291, 8.264, 18.679], [10.174, 1.579, 21.767], [4.919, 1.569, 21.765], [0.973, 10.227, 19.99], [6.216, 5.012, 17.855], [4.924, 5.072, 21.774], [3.454, 8.567, 23.162], [6.103, 3.334, 19.875], [4.735, 3.378, 17.881], [8.702, 5.075, 23.154], [2.182, 10.503, 13.295], [6.036, 10.321, 22.054], [3.576, 3.354, 19.634], [4.541, 5.368, 13.433], [6.626, 6.825, 19.925], [2.199, 1.58, 21.577], [4.922, 8.569, 21.772], [0.181, 10.177, 16.392], [7.412, 6.827, 23.533], [8.443, 0.172, 18.732], [0.793, 6.826, 22.062], [6.041, 6.822, 22.059], [3.458, 5.069, 23.167], [1.888, 8.783, 15.942], [6.574, 8.144, 17.629], [3.107, 2.177, 17.446], [1.074, 4.971, 17.903], [9.246, 3.199, 14.271], [1.063, 8.752, 14.151], [5.849, 1.451, 14.933], [8.527, 3.115, 19.274], [0.687, 1.551, 18.245], [4.172, 9.881, 12.949], [8.803, 8.536, 12.704], [9.418, 10.019, 14.557], [3.468, 10.43, 19.275], [4.865, 6.844, 17.561], [8.845, 5.275, 15.144], [6.624, 3.614, 14.081], [0.751, 6.926, 16.128], [9.901, 6.832, 13.864], [7.762, 6.561, 16.371], [1.026, 3.426, 19.933], [1.973, 4.245, 11.425], [2.479, 5.208, 15.577], [1.358, 1.695, 15.989], [0.518, 0.981, 14.081]]}, "run_times": ["melt and quench of 2 cells with the learned potential PET-MAD, 64 runs (164 atoms): 2,017 to 5,329 s each on 4 vCPUs (AMD EPYC, Intel Xeon).", "r²SCAN relaxation, 128 runs (164 atoms): 129 to 757 s each on 16 vCPUs (AMD EPYC, Intel Xeon).", "HSE06 single point, 4 runs (164 atoms): 446 to 732 s each on 16 vCPUs (AMD EPYC, Intel Xeon)."]}